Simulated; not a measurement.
{"formula": "Cs3Ce2US6", "space_group": "C2/m", "property": "refractive index and optical absorption", "method": {"name": "r²SCAN+rVV10 by independent particles, moved to HSE06's gap, without excitons, local fields, phonons or spin–orbit coupling", "program": "dft"}, "notes": ["Coordinates of k are in the reciprocal axes of the conventional cell.", "The remaining notes are on the crystal's structure and ground state.", "r²SCAN leaves the 4f electron of trivalent Ce at the Fermi level, which can make an insulator a metal. A partly filled 4f shell has several states in r²SCAN, and a calculation can end in one that is up to 0.1 eV per atom above the lowest.", "A partly filled 5f shell has several states in r²SCAN, and a calculation can end in one that is up to 0.1 eV per atom above the lowest, with another gap and another ranking of the magnetic orders.", "The ground state's moments on uranium are the spins alone, without the orbital moments that spin–orbit coupling brings. The real moments on uranium, and their order, may be quite different, or they may vanish.", "r²SCAN puts the filled 5f levels of uranium too high and the empty ones too low, so the real gap may be much wider than r²SCAN's.", "r²SCAN+rVV10 can choose the wrong magnetic order, or give one to a crystal that really has none."], "caution": "Some of these results are doubtful; see the notes after them.", "structure": {"cell": {"a": 7.34, "b": 12.716, "c": 8.393, "beta": 106.95}, "sites": [["Cs", "2a", 0, 0, 0], ["Cs", "4g", 0, 0.332, 0], ["Ce", "4h", 0, 0.1666, 0.5], ["U", "2d", 0, 0.5, 0.5], ["S", "4i", 0.2332, 0, 0.6876], ["S", "8j", 0.227, 0.3353, 0.6869]], "relaxed_in": "r²SCAN+rVV10", "starting_structure": "a calculated one from the Alexandria database"}, "values": {"refractive_index_at_589_nm": null, "onset_of_direct_absorption_at_1_per_μm_eV": null}, "ground_state": {"method": "r²SCAN+rVV10", "program": "dft", "energy_above_hull_meV_per_atom": 2, "magnetic_order": "ferromagnetic", "kind_of_order_is_decided_in_this_method": false}, "notes_on_the_results": {"notes": ["The unshifted direct gap is under 0.15 eV. The dipoles grow as one over that gap, and a shift doesn't shrink them, so the absorption near the edge can be far too high. So none of the figures in these notes is given as a value.", "Optical spectrum by independent particles, in the DFT code with r²SCAN+rVV10, without excitons, local fields, phonons or spin–orbit coupling. Every transition is moved up by 0.75 eV, which makes the least direct gap 0.88 eV, as in HSE06. The band gap in HSE06 is 0.85 eV, and without phonons nothing is absorbed between the two.", "The transition across r²SCAN+rVV10's least direct gap, at the zone-boundary point k = (0, 1, 0), is weak: its Kane energy 2|p|²/m is 0.07 eV, as a mean over polarisations. The first one at that point whose mean Kane energy is 1 eV or more lies 2.84 eV higher.", "Averaged over polarisations, absorption reaches 1 per μm (10⁴ cm⁻¹) at 0.88 eV, which is 0.03 eV above the band gap of 0.85 eV, and 10 per μm at 1.36 eV. At 589 nm (2.10 eV) it is 3.0 per μm.", "The polarisations' onsets lie close together: their spread, from where one reaches 1 per μm to where all do, is 0.04 eV.", "Up to 8 eV, the mean ε₂, smoothed by 0.1 eV, has peaks of 2.8 at 1.4 eV and 4.7 at 5.1 eV.", "With the ions held, the mean permittivity is 5.84 in the static limit, for a long-wave index of 2.42 and a birefringence of 0.317. At 589 nm the mean refractive index is 2.04 (1.97 along b, 2.01 at 4° from a and 2.15 nearly perpendicular to the ab plane), with a birefringence of 0.172. That photon's energy lies above the direct gap, so the index there is the real part of a complex one, and can change fast with the wavelength. The mean index rises by 0.1354 from 656 to 486 nm, for an Abbe number of 7.7, which doesn't count, since the crystal absorbs at or near those wavelengths.", "Sunlight (AM1.5G) offers 52.3 mA/cm² above the band gap of 0.85 eV, of which a film 500 nm thick on a mirror, with no reflection at its front, absorbs 50.3. With only the radiative loss of a perfect absorber with that gap, the film's efficiency would be 26.2%.", "The shift exceeds the gap that it corrects, so the strength of the absorption near the edge is uncertain. In a magnet one shift for all transitions is crude, and those within an ion's own shell, which colour many such crystals, are missing. With uranium, spin–orbit coupling could lower the edge by anything from almost nothing to about 1.2 eV, and no value from this spectrum is corrected for that. If p, d or f levels of uranium form a band edge, spin–orbit coupling mixes them, which can brighten a weak or forbidden transition, though not one that parity forbids. r²SCAN+rVV10 misplaces the f levels of Ce and uranium, so the transitions from or to them are unreliable.", "The remaining notes are on the crystal's structure and ground state.", "The magnetic order is undecided, since the lowest states are too close to rank with confidence.", "The gap depends on the order: in r²SCAN+rVV10 and on the same k-points, another state, with opposed spins and no net moment, has a gap that is 0.15 eV wider."], "on_the_method": {"known_error": "Our tests don't cover a spectrum that fails its checks."}}, "run_times": {"this_property": ["HSE06 single point with band energies, with its SCF unconverged, 2 runs (12 atoms, 3×3×3 k-mesh, bands at 6 k-points, spin-polarised): 1.7 to 3.5 min each on 16 vCPUs (Intel Xeon).", "PBEsol+U single point, 2 runs (12 atoms, 8 k-points, spin-polarised): 33 s to 4.2 min each on 4 vCPUs (Intel Xeon).", "PBEsol+U search for the lowest filling of the orbitals (12 atoms, 8 k-points, spin-polarised, light settings): 3.9 min on 4 vCPUs (Intel Xeon).", "HSE06 single point with band energies, 2 runs (12 atoms, 3×3×3 k-mesh, spin-polarised): 8.6 min (bands at 8 k-points) and 9.3 min (bands at 6 k-points) on 16 vCPUs (Intel Xeon).", "r²SCAN+rVV10 single point with independent-particle optics, 2 runs (12 atoms, 144 k-points, spin-polarised): 11 min (1 k-point for the optics, 53 empty bands) and 35 min (102 empty bands, k·p interpolation between the k-points) on 16 vCPUs (Intel Xeon).", "Together these used 19 vCPU-hours."]}}